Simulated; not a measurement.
{"formula": "Au3In3Sb", "space_group": "R-3", "property": "Mössbauer parameters", "of": {"nucleus": "197Au"}, "method": {"name": "r²SCAN", "program": "dft", "known_error": "Those of linear gold(I) were 11 to 38% too small, and those of square-planar gold(III) up to 1.9 mm/s off, most of all where the measured one is near zero."}, "notes": ["Spin–orbit coupling is left out, which can move the gradients at and beside Au, In and Sb. In our tests it moved some heavy elements' by next to nothing, and Bi's in Bi₂Se₃ by over half.", "The line was fitted to shifts from −1.47 to +2.45 mm/s, so one outside that range may be further off."], "values": {"sites": {"Au": {"isomer_shift_mm_per_s": null, "quadrupole_splitting_mm_per_s": 0.91, "Vzz_1e21_V_per_m2": 7.88, "asymmetry": 0.76, "Vzz_axis": "at 80° to its shortest bond (to In)"}}}, "structure": {"cell": {"a": 8.364, "c": 17.059}, "sites": [["Au", "18f", 0.0128, 0.3662, 0.4279], ["In", "18f", 0.0124, 0.2896, 0.5989], ["Sb", "6c", 0, 0, 0.1667]], "relaxed_in": "r²SCAN", "starting_structure": "a calculated one from the Alexandria database"}, "ground_state": {"method": "r²SCAN", "program": "dft", "energy_above_hull_meV_per_atom": 131, "magnetic_order": "none"}, "notes_on_the_results": {"notes": ["The parameters are for atoms at rest. Velocities are for the γ ray of 77.3 keV. The splitting has the sign of eQVzz, for the ground level's tabulated quadrupole moment Q of +547 mb (Stone, IAEA, INDC(NDS)-0833, 2021).", "At Au the isomer shift comes out as +4.18 mm/s.", "By Löwdin's projections in the DFT code, Au's d orbitals hold 9.64 electrons, and dxy + dx²−y² − (dxz + dyz)/2 − dz² is −0.02, with z along the axis of Vzz. These counts move charge from anions to cations, so they compare only between sites with like neighbours, and to about 0.03 electron. A positive imbalance makes Vzz more positive, but uneven p orbitals, which aren't counted, often outweigh it.", "The isomer shift is against a source in Pt, from the density at the nucleus by a straight line that is fitted to the measured shifts of 12 sites. It misses those by nearly a fifth of their range, so the shift isn't given as a value."]}, "run_times": {"this_property": ["r²SCAN single point with electric field gradients (14 atoms, 640 k-points): 42 s on 16 vCPUs (Intel Xeon).", "r²SCAN single point with electric field gradients on a coarser k-mesh as a check (14 atoms, 324 k-points): 35 s on 4 vCPUs (Intel Xeon).", "r²SCAN single point (14 atoms, 324 k-points): 20 s on 16 vCPUs (Intel Xeon).", "Together these used 19 vCPU-minutes."]}}